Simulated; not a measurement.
{"formula": "CrCoB", "space_group": "Pnma", "property": "relaxed structure and formation energy", "method": {"name": "r²SCAN", "program": "dft", "known_error": "On magnetic metals in our tests, it missed measured formation enthalpies by 0.08 eV per atom and volumes by 2% on average. Its competing phases and elements may have used any of our builds. Put on one zero, their energies agreed within 0.13 meV per atom in nine of ten, but about one magnetic run in fifty ended in another state."}, "notes": ["A learned potential took the relaxation's first steps, and DFT finished it. No distortion of lower symmetry was looked for, except any that an order of spins or orbitals brings, so the crystal may be unstable against one.", "The hull is built from a list of measured and predicted phases of these elements, in the same method. Most of those were relaxed by a learned potential and then loosely by DFT, which in a few left the potential's cell as it was.", "In our tests the cohesive energies of 22 transition metals missed by 0.4 eV per atom on average, and a compound carries its elements' errors in proportion.", "The states at the Fermi level are averaged over about 0.1 eV.", "r²SCAN puts the magnetic metals Cr, Fe and Co too low in energy beside many of their compounds, so one that has been made can seem unstable, most of all where that element is among its competing phases. In our tests, the formation energies of CoSb, Co₂P, Zr₂Co, HfCo₂, FeGe, FeSi and Cr₃Si lay about 0.1 to 0.2 eV per atom above measured ones, but those of Pt's alloys with Cr or Fe (CrPt₃, FePt, FePt₃ and Fe₃Pt) lay about as far below.", "r²SCAN can give a metal moments that are too large, or that the real one lacks, and can choose the wrong order."], "caution": "Some of these results are doubtful; see the notes after them.", "structure": {"cell": {"a": 5.461, "b": 3.202, "c": 6.321}, "sites": [["Cr", "4c", 0.024, 0.25, 0.174], ["Co", "4c", 0.1522, 0.25, 0.5558], ["B", "4c", 0.2761, 0.25, 0.8729]], "relaxed_in": "r²SCAN", "before_relaxation": {"source": "a calculated one from the Open Quantum Materials Database", "space_group": "Pnma", "cell": {"a": 5.533, "b": 3.094, "c": 6.313}, "sites": [["Cr", "4c", 0.0267, 0.25, 0.1664], ["Co", "4c", 0.1486, 0.25, 0.5596], ["B", "4c", 0.2692, 0.25, 0.8686]]}}, "values": {"formation_energy_eV_per_atom": -0.223, "energy_above_hull_meV_per_atom": 60, "cohesive_energy_eV_per_atom": 5.02, "band_gap_eV": 0.0, "states_at_fermi_level_per_eV_per_atom": 0.48, "unenhanced_sommerfeld_coefficient_mJ_per_K2_per_mol_of_atoms": 1.12, "density_g_per_cm3": 7.32, "volume_Å3_per_atom": 9.21, "magnetic_order": "antiferromagnetic", "kind_of_order_is_decided_in_this_method": true, "net_moment_μB_per_formula_unit": 0.0, "dimensions_of_bonding": 3, "is_polar": false, "nearest_neighbours_Å": {"Co–B": 2.01, "Cr–B": 2.31}, "neighbours": {"Cr": "5 B (4 at 2.31 and 1 at 2.35 Å), 6 Co (3 at 2.50, 1 at 2.51 and 2 at 2.53 Å) and 4 Cr (2 at 2.73 and 2 at 2.89 Å)", "Co": "4 B (2 at 2.01, 1 at 2.10 and 1 at 2.12 Å), 2 Co at 2.41 Å and 6 Cr (3 at 2.50, 1 at 2.51 and 2 at 2.53 Å) [CoB₄ tetrahedron, angles 96 to 119°]", "B": "4 Co (2 at 2.01, 1 at 2.10 and 1 at 2.12 Å) and 5 Cr (4 at 2.31 and 1 at 2.35 Å)"}, "lowest_mixture_of_other_formulas": [{"formula": "CrB", "space_group": "I4_1/amd", "share_of_atoms": 0.667, "formation_energy_eV_per_atom": -0.424, "structure_is_from": "the Materials Project"}, {"formula": "Co", "share_of_atoms": 0.333}], "energy_above_that_mixture_meV_per_atom": 60}, "notes_on_the_results": {"notes": ["The formation energy is relative to antiferromagnetic bcc Cr, ferromagnetic fcc Co (lower in r²SCAN than its usual form) and α-rhombohedral B.", "Learned potentials relaxed some other structures of this formula and put them higher, and DFT didn't calculate them, so one may still be lower. The nearest is in space group Fmmm, and is estimated to lie about 40 meV per atom higher.", "The relaxed crystal is itself among the listed phases, one built by analogy with a form of WCoB.", "In its magnetic order, a distortion strains the crystal by up to 0.5%, which is averaged out in the structure that is given."]}, "run_times": {"relaxation_and_ground_state": ["The learned potential PET-OMat, first guess at the structure, which DFT may not use (12 atoms): 9 s on 4 vCPUs (AMD EPYC).", "r²SCAN single point, 19 runs (12 atoms): from 12 s (440 k-points, light settings) to 43 s (400 k-points, spin-polarised, light settings) on 4 vCPUs (Intel Xeon), summing to 8.9 min.", "r²SCAN single point, 76 runs: from 8 s (12 atoms, 440 k-points, spin-polarised, light settings) to 63 s (24 atoms, 384 k-points, spin-polarised) on 16 vCPUs, summing to 26 min.", "r²SCAN relaxation, 13 runs: from 10 s (12 atoms, 360 k-points, 7 steps) to 40 s (24 atoms, 180 k-points, spin-polarised, 7 steps) on 16 vCPUs, summing to 5.3 min.", "r²SCAN single point with band energies (24 atoms, 420 k-points, bands at 311 k-points, spin-polarised): 82 s on 16 vCPUs (AMD EPYC).", "Together these used 9.4 vCPU-hours."]}}